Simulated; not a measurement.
{"formula": "UNiGa", "space_group": "P-62m", "property": "surface energy and work function", "of": {"face": "(1 0 -1 0)", "terminations": ["UNiGa, with Ga at 1.37 Å beneath it as cut", "Ga, with Ni at 0.58 Å beneath it as cut"]}, "method": {"name": "r²SCAN on a slab", "program": "dft", "known_error": "In our r²SCAN tests on four faces of Fe and Ni, work functions were 0.25 to 1.0 eV too low, and Fe's mean surface energy matched measurement; other magnets' are untested."}, "notes": ["The slab was started in the crystal's magnetic order, and no other was tried at the face.", "Its f electrons can settle in other orbitals than the crystal's, which isn't checked directly. In our tests that moved a metal's surface energy by about 0.1 J/m², and made an oxide's far too high.", "The surface stress is rough: in our test on one face of a metal, it went from 0.8 to 1.9 N/m with the mesh and the thickness.", "The moments are sizes, for each element's outermost atoms, however deep those lie. Each is within a sphere whose radius is about 0.4 of its atom's shortest bond, so a change in that bond at the face changes the value by that alone.", "The slab's two sides differ, so its energy and stress are their means, and any pair of numbers is in the order of the terminations.", "The slab is bare and stoichiometric. A learned potential (PET-OMat) chose its cut and starting positions, from which r²SCAN relaxed it, with its middle held. A reconstruction may have been missed, and no other thickness was tried.", "The values leave out spin–orbit coupling.", "The remaining notes are on the crystal's structure and ground state.", "A partly filled 5f shell has several states in r²SCAN, and a calculation can end in one that is up to 0.1 eV per atom above the lowest, with another gap and another ranking of the magnetic orders. In our tests, r²SCAN's volumes for metals with moments on uranium ran from 4% too small to 7% too large.", "DFT can miss strong correlation in the 5f bands of uranium, so the real states at the Fermi level may be quite different.", "r²SCAN can give a metal moments that are too large, or that the real one lacks, and can choose the wrong order."], "caution": "The crystal's structure or ground state is in some doubt; see the notes after the results.", "values": {"mean_surface_energy_J_per_m2": 1.57, "work_function_eV": [3.18, 4.18], "mean_tensile_surface_stress_averaged_over_directions_N_per_m": 0.9, "outer_atoms_move_out_from_slab_middle_A": [{"U": 0.01, "Ni": -0.36, "Ga": 0.01}, {"Ga": -0.01}], "moment_within_spheres_of_topmost_atoms_μB": [{"U": 2.46}, {"U": 2.35}], "their_moment_within_spheres_in_the_crystal_μB": [{"U": 1.95}, {"U": 1.87}]}, "structure": {"cell": {"a": 6.742, "c": 3.962}, "sites": [["U", "3f", 0.4287, 0, 0], ["Ni", "1a", 0, 0, 0], ["Ni", "2d", "1/3", "2/3", 0.5], ["Ga", "3g", 0.7656, 0, 0.5]], "relaxed_in": "r²SCAN", "starting_structure": "a measured one from the Crystallography Open Database", "slab": {"atoms": 36, "thickness_A": 11.7, "surface_cell": {"a": 7.81, "b": 7.81, "gamma": 61.0}}}, "ground_state": {"method": "r²SCAN", "program": "dft", "energy_above_hull_meV_per_atom": 0, "magnetic_order": "antiferromagnetic"}, "notes_on_the_results": {"notes": ["The cut breaks 15.0 U–Ga (3.20 Å), 11.3 Ni–Ga (2.54 to 2.65 Å), 11.3 U–Ni (2.82 to 2.94 Å), 7.5 Ga–Ga (2.72 to 2.75 Å) and 7.5 U–U (3.46 to 3.48 Å) bonds per nm², for the two new faces together.", "The remaining notes are on the crystal's structure and ground state.", "The ground state's moments on uranium are the spins alone, without the orbital moments that spin–orbit coupling brings. The real moments on uranium, and their order, may be quite different, and in many such metals they vanish.", "In its magnetic order, a distortion strains the crystal by up to 0.4% and shifts atoms by up to 0.03 Å, which is averaged out in the structure that is given.", "Spin–orbit coupling takes the ground state's density of states at the Fermi level from 0.51 to 0.76 per eV per atom. So large a change may come from a sharp peak, and is then unreliable."]}, "run_times": {"this_property": ["The learned potential PET-OMat, first guess at the structure, which DFT may not use (18 atoms): 10 s on 4 vCPUs (AMD EPYC).", "The learned potential PET-OMat, screening and relaxations of candidate slabs, 3 runs (at most 96 atoms): from 25 s (1 face) to 5.5 min (9 faces) on 16 vCPUs (AMD EPYC), summing to 8.1 min.", "r²SCAN relaxation in a fixed cell, 3 runs (spin-polarised, cell with vacuum): from 4.7 min (36 atoms, 25 k-points, 5 steps) to 19 min (54 atoms, 24 k-points, 5 steps) on 16 vCPUs (AMD EPYC), summing to 39 min.", "r²SCAN single point, 6 runs (spin-polarised): from 3.3 min (18 atoms, 588 k-points) to 13 min (54 atoms, 49 k-points, cell with vacuum) on 16 vCPUs (AMD EPYC), summing to 41 min.", "r²SCAN relaxation in a fixed cell, with its SCF unconverged, 2 runs (72 atoms, 15 k-points, spin-polarised, cell with vacuum): 2.7 to 4.5 h each on 16 vCPUs (AMD EPYC).", "r²SCAN relaxation in a fixed cell, out of memory (72 atoms, 15 k-points, spin-polarised, cell with vacuum): 2 s on 32 vCPUs (AMD EPYC).", "Together these used 139 vCPU-hours.", "These runs were for 4 cuts of its faces together."]}}